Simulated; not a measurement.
{"formula": "TiTaNb2Mo", "space_group": "P2_1/m", "property": "electric field gradients and quadrupole couplings", "method": {"name": "r²SCAN", "program": "dft", "known_error": "In our tests on 74 crystals, 83 quadrupole couplings of various elements lay typically 10% from the measured ones, and within 25% four times in five, though small ones can be far off."}, "notes": ["The gradients are for atoms at rest. Vzz is the tensor's principal value of largest size. A coupling is the size of eQVzz/h, for the isotope's tabulated quadrupole moment Q (Stone, IAEA, INDC(NDS)-0833, 2021). A site's number counts its element's sites in the structure's order.", "Spin–orbit coupling is left out, which can move the gradients at and beside Ta. In our tests it moved some heavy elements' by next to nothing, and Bi's in Bi₂Se₃ by over half."], "caution": "Some of these results are doubtful; see the notes after them.", "structure": {"cell": {"a": 5.388, "b": 4.581, "c": 7.132, "beta": 101.96}, "sites": [["Ti", "2e", 0.1274, 0.25, 0.0607], ["Ta", "2e", 0.5482, 0.25, 0.8586], ["Nb", "2e", 0.3611, 0.25, 0.4449], ["Nb", "2e", 0.9583, 0.25, 0.6506], ["Mo", "2e", 0.7424, 0.25, 0.247]], "relaxed_in": "r²SCAN", "starting_structure": "a calculated one from the Alexandria database"}, "values": {"sites": {"Ti": {"Vzz_1e21_V_per_m2": -1.24, "asymmetry": 0.93, "isotope": "49Ti", "quadrupole_coupling_size_MHz": 7.38, "highest_NQR_line_MHz": 1.43}, "Ta": {"Vzz_1e21_V_per_m2": -3.14, "asymmetry": 0.07, "isotope": "181Ta", "quadrupole_coupling_size_MHz": 241, "highest_NQR_line_MHz": 51.5}, "Nb1": {"Vzz_1e21_V_per_m2": -1.45, "asymmetry": 0.69, "Vzz_axis": "at 26° to its shortest bond (to Mo)", "isotope": "93Nb", "quadrupole_coupling_size_MHz": 11.2, "highest_NQR_line_MHz": 1.8}, "Nb2": {"Vzz_1e21_V_per_m2": 0.3, "asymmetry": 0.44, "Vzz_axis": "at 55° to its shortest bond (to Mo)", "isotope": "93Nb", "quadrupole_coupling_size_MHz": 2.35, "highest_NQR_line_MHz": 0.385}, "Mo": {"Vzz_1e21_V_per_m2": 1.46, "asymmetry": 0.23, "isotope": "95Mo", "quadrupole_coupling_size_MHz": 0.778, "highest_NQR_line_MHz": 0.231}}}, "ground_state": {"method": "r²SCAN", "program": "dft", "energy_above_hull_meV_per_atom": 23, "magnetic_order": "none"}, "notes_on_the_results": {"notes": ["At Nb2, a coarser mesh of k-points changes the gradient by 11%.", "By Löwdin's projections, Nb1's d orbitals hold 4.43 electrons, and dxy + dx²−y² − (dxz + dyz)/2 − dz² is +0.06, with z along the axis of Vzz; Nb2's d orbitals hold 4.35 electrons, and dxy + dx²−y² − (dxz + dyz)/2 − dz² is +0.01, with z along the axis of Vzz. These counts move charge from anions to cations, so they compare only between sites with like neighbours, and to about 0.03 electron. A positive imbalance makes Vzz more positive, but uneven p orbitals, which aren't counted, often outweigh it.", "At Ti, Ta and Mo, a coarser mesh of k-points may change the gradient by up to a quarter, or by 0.04 × 10²¹ V/m² where it is small.", "Where the asymmetry is near 1, Vzz's sign and axis say little."]}, "run_times": {"this_property": ["r²SCAN single point with electric field gradients, 2 runs (10 atoms): 24 s (1,080 k-points) and 42 s (2,340 k-points) on 16 vCPUs (AMD EPYC).", "r²SCAN single point (10 atoms, 540 k-points): 21 s on 16 vCPUs (AMD EPYC).", "Together these used 23 vCPU-minutes."]}}